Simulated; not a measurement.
{"formula": "Cs6NpO6", "space_group": "R-3", "property": "relaxed structure and formation energy", "method": {"name": "r²SCAN+U (U = 1 eV on Np)", "program": "dft", "known_error": "On 18 oxides and halides of Np and Pu in our tests, each left out of the fit of its elements' energies, it missed measured formation enthalpies by 0.04 eV per atom on average, but, partly against estimated enthalpies, it put some halides 0.05 to 0.27 too low."}, "notes": ["A learned potential took the relaxation's first steps, and DFT finished it. No distortion of lower symmetry was looked for, except any that an order of spins or orbitals brings, so the crystal may be unstable against one.", "The values with spin–orbit coupling rest on a further run, with no atom moved and the spins started along c. All the others leave it out.", "The hull is built from a list of measured and predicted phases of these elements, in the same method. Most of those were relaxed by a learned potential and then loosely by DFT, which in a few left the potential's cell as it was.", "The energies of the metals with a U, and of O₂, F₂ and Cl₂, each have a shift that is fitted to measured formation enthalpies.", "The formation energy is relative to bcc Cs, Np's fitted energy and O₂'s fitted energy.", "Our list of phases has no other structure of this formula, so none was compared.", "The moments on neptunium are the spins alone, without the orbital moment, which opposes the spin and is usually as large or larger. The real moments on neptunium, and their order, may be quite different, or they may vanish.", "Neptunium has no stable isotope, so this crystal is radioactive.", "The formation energy isn't corrected for spin–orbit coupling.", "In our tests on NpO₂ and PuO₂, the gap in r²SCAN+U was 0.9 to 1.4 eV too narrow (against the measured gaps in McCleskey et al., J. Appl. Phys. 113, 013515, 2013).", "With spin–orbit coupling a gap in r²SCAN+U is usually too narrow, so it needn't be nearer the real one than the gap without.", "r²SCAN+U can choose the wrong magnetic order, or give one to a crystal that really has none."], "caution": "Some of these results are doubtful; see the notes after them.", "structure": {"cell": {"a": 10.707, "c": 9.81}, "sites": [["Cs", "18f", 0.0484, 0.2457, 0.6719], ["Np", "3a", 0, 0, 0], ["O", "18f", 0.0302, 0.1733, 0.1228]], "relaxed_in": "r²SCAN+U (U = 1 eV on Np)", "before_relaxation": {"source": "a guess, made by putting other elements into another crystal's structure, and relaxing or resizing it with learned potentials", "space_group": "R-3", "cell": {"a": 10.654, "c": 9.831}, "sites": [["Cs", "18f", 0.0466, 0.245, 0.6715], ["Np", "3a", 0, 0, 0], ["O", "18f", 0.0309, 0.1741, 0.1229]]}}, "values": {"formation_energy_eV_per_atom": -2.064, "energy_above_hull_meV_per_atom": 0, "band_gap_eV": 2.54, "gap_is_direct": true, "least_direct_gap_eV": 2.54, "density_g_per_cm3": 5.78, "volume_Å3_per_atom": 24.98, "magnetic_order": "ferromagnetic", "kind_of_order_is_decided_in_this_method": false, "net_moment_μB_per_formula_unit": 1.0, "band_gap_with_spin_orbit_eV": 2.39, "dimensions_of_bonding": 3, "is_polar": false, "nearest_neighbours_Å": {"Np–O": 2.1, "Cs–O": 2.84}, "neighbours": {"Cs": "5 O (4 at 2.84 to 2.98 and 1 at 3.60 Å)", "Np": "6 O at 2.10 Å [NpO₆ octahedron]", "O": "1 Np at 2.10 Å and 5 Cs (4 at 2.84 to 2.98 and 1 at 3.60 Å)"}, "shortest_distances_of_other_pairs_Å": {"Cs–Cs": 3.9, "Cs–Np": 3.98}, "lowest_mixture_of_other_formulas": [{"formula": "Cs4NpO5", "space_group": "I4/m", "share_of_atoms": 0.769, "formation_energy_eV_per_atom": -2.3, "structure_is_by_analogy": true}, {"formula": "Cs2O", "space_group": "R-3m", "share_of_atoms": 0.231, "formation_energy_eV_per_atom": -1.165, "structure_is_from": "the Materials Project"}], "energy_above_that_mixture_meV_per_atom": -26}, "notes_on_the_results": {"notes": ["The lowest orders that were compared lie within 1 meV per magnetic atom of each other, so in this method the crystal would order only below about 10 K, if at all, unless other pairs of spins couple more strongly.", "The relaxed crystal is itself among the listed phases, one built by analogy with a form of Li₆UO₆.", "The magnetic order is undecided, since the lowest states are too close to rank with confidence.", "Occupations of the f shells' natural orbitals, out of 1 for each spin, with U = 1 eV on Np: Np, majority 1.00, 0.37, 0.36 × 2, 0.14, 0.13 × 2 and minority 0.26, 0.25 × 2, 0.13 × 3, 0.00. These 5f orbitals are found without spin–orbit coupling, which would mix them, so the real states are combinations of them.", "The electrons with a U may settle in several states, and this is the lowest that a search found in this cell.", "The band gap is direct, at Γ. Both edges of the gap belong to the majority spin."]}, "run_times": {"relaxation_and_ground_state": ["The learned potential PET-OMat, first guess at the structure, which DFT may not use (13 atoms): 8 s on 4 vCPUs (Intel Xeon).", "r²SCAN+U single point, 7 runs (13 atoms): from 9 s (54 k-points, light settings) to 62 s (54 k-points, spin-polarised) on 4 vCPUs, summing to 3.8 min.", "r²SCAN+U single point, 6 runs (spin-polarised): from 16 s (26 atoms, 3×3×3 k-mesh, light settings) to 56 s (26 atoms, 72 k-points) on 16 vCPUs, summing to 3.1 min.", "r²SCAN+U search for the lowest filling of the orbitals, 2 runs (13 atoms, spin-polarised, light settings): 11 s (3×3×3 k-mesh) and 50 s (2×2×2 k-mesh) on 4 vCPUs (AMD EPYC).", "r²SCAN+U relaxation (13 atoms, 54 k-points, spin-polarised, 7 steps): 53 s on 16 vCPUs (Intel Xeon).", "r²SCAN+U single point with band energies, 2 runs (13 atoms, 144 k-points, spin-polarised): 25 s (bands at 3 k-points) and 26 s (bands at 32 k-points) on 16 vCPUs (Intel Xeon).", "r²SCAN+U single point with band energies (13 atoms, 3×3×3 k-mesh, bands at 11 k-points, spin-polarised): 18 s on 4 vCPUs (AMD EPYC).", "r²SCAN+U+SOC single point with band energies, 2 runs (13 atoms, 3×3×3 k-mesh): 75 s (bands at 11 k-points) and 6.7 min (with a search for the band edges over many further k-points) on 16 vCPUs (Intel Xeon).", "Together these used 3.7 vCPU-hours."]}}